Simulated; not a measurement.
{"formula": "Sr3Ni2Zn2P4", "space_group": "P-3m1", "property": "electric field gradients and quadrupole couplings", "method": {"name": "r²SCAN", "program": "dft", "known_error": "In our tests on 74 crystals, none a known magnet or with a U, 83 quadrupole couplings lay typically 10% from the measured ones, but small ones can be far off, and in four salts with nearly degenerate d orbitals Fe's Mössbauer splittings were mostly 1.6 to 3 times too large."}, "notes": ["The gradients are for atoms at rest. Vzz is the tensor's principal value of largest size. A coupling is the size of eQVzz/h, for the isotope's tabulated quadrupole moment Q (Stone, IAEA, INDC(NDS)-0833, 2021). A site's number counts its element's sites in the structure's order.", "The gradients are those of the magnetic state, whose order, uneven filling of the orbitals or slight distortion can give a site a gradient or an asymmetry that the structure's symmetry forbids. Where it makes a site's atoms differ, the largest is given. An NQR line leaves out the hyperfine field of that order, which would split it."], "caution": "Some of these results are doubtful; see the notes after them.", "structure": {"cell": {"a": 3.979, "c": 16.094}, "sites": [["Sr", "1a", 0, 0, 0], ["Sr", "2c", 0, 0, 0.2761], ["Ni", "2d", "1/3", "2/3", 0.138], ["Zn", "2d", "1/3", "2/3", 0.557], ["P", "2d", "1/3", "2/3", 0.3999], ["P", "2d", "1/3", "2/3", 0.8614]], "relaxed_in": "r²SCAN", "starting_structure": "a calculated one from the Alexandria database"}, "values": {"sites": {"Sr1": {"Vzz_1e21_V_per_m2": -4.63, "asymmetry": 0.0, "isotope": "87Sr", "quadrupole_coupling_size_MHz": 34.1, "highest_NQR_line_MHz": 5.69}, "Sr2": {"Vzz_1e21_V_per_m2": -3.56, "asymmetry": 0.0, "isotope": "87Sr", "quadrupole_coupling_size_MHz": 26.3, "highest_NQR_line_MHz": 4.38}, "Ni": {"Vzz_1e21_V_per_m2": null}, "Zn": {"Vzz_1e21_V_per_m2": 2.65, "asymmetry": 0.0, "Vzz_axis": "along c (towards a neighbouring P)", "isotope": "67Zn", "quadrupole_coupling_size_MHz": 7.83, "highest_NQR_line_MHz": 2.35}, "P1": {"Vzz_1e21_V_per_m2": -0.02}, "P2": {"Vzz_1e21_V_per_m2": -1.45, "asymmetry": 0.0}}}, "ground_state": {"method": "r²SCAN", "program": "dft", "energy_above_hull_meV_per_atom": 52, "magnetic_order": "ferromagnetic", "kind_of_order_is_decided_in_this_method": false}, "notes_on_the_results": {"notes": ["In 10²¹ V/m², Vzz comes out as +0.38 (asymmetry 0.00) at Ni. That isn't given as a value, since it changes much with the k-points.", "At Sr1, Sr2, P1 and P2, a coarser mesh of k-points may change the gradient by up to a quarter, or by 0.04 × 10²¹ V/m² where it is small.", "At P1 the asymmetry comes out as 0.00. Only Vzz is given as a value, and it shows only that the gradient is near zero, since in a metal so small a one may be mostly the k-mesh's noise.", "The remaining notes are on the crystal's structure and ground state.", "The magnetic order is undecided, since the lowest states are too close to rank with confidence. DFT often gives a metal weak moments that the real one lacks, so this one's may not be real."]}, "run_times": {"this_property": ["r²SCAN single point with electric field gradients, 2 runs (11 atoms, spin-polarised): 34 s (441 k-points) and 49 s (972 k-points) on 16 vCPUs (AMD EPYC)."]}}